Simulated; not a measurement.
{"formula": "MnRh2Te4", "space_group": "Fd-3m", "property": "relaxed structure and formation energy", "method": {"name": "r²SCAN+rVV10", "program": "our DFT code"}, "notes": ["A learned potential took the relaxation's first steps, and DFT finished it. No distortion of lower symmetry was looked for, except any that an order of spins or orbitals brings, so the crystal may be unstable against one.", "The values with spin–orbit coupling rest on a further run, with no atom moved and the spins started along c. All the others leave it out. In our tests on six compounds, our DFT code and VASP differed by 0.01 eV per atom on average in the coupling's effect on the formation energy.", "The hull is built from a list of measured and predicted phases of these elements, in the same method. Most of those were relaxed by a learned potential and then loosely by DFT, which in a few left the potential's cell as it was.", "In our tests the cohesive energies of 22 transition metals missed by 0.4 eV per atom on average, and a compound carries its elements' errors in proportion.", "The formation energy is relative to antiferromagnetic δ-Mn (lower in r²SCAN+rVV10 than its usual form), fcc Rh and trigonal Te.", "Our list of phases has no other structure of this formula, so none was compared.", "Without a U, the gap in r²SCAN+rVV10 of a compound with moments on an open d shell can be several times too narrow.", "With spin–orbit coupling a gap in r²SCAN+rVV10 is usually too narrow, so it needn't be nearer the real one than the gap without.", "r²SCAN+rVV10 can choose the wrong magnetic order, or give one to a crystal that really has none."], "structure": {"origin_choice": 2, "cell": {"a": 11.204}, "sites": [["Mn", "8a", 0.125, 0.125, 0.125], ["Rh", "16d", 0.5, 0.5, 0.5], ["Te", "32e", 0.2634, 0.2634, 0.2634]], "relaxed_in": "r²SCAN+rVV10", "before_relaxation": {"source": "a calculated one from the Alexandria database", "space_group": "Fd-3m", "origin_choice": 2, "cell": {"a": 11.274}, "sites": [["Mn", "8a", 0.125, 0.125, 0.125], ["Rh", "16d", 0.5, 0.5, 0.5], ["Te", "32e", 0.2632, 0.2632, 0.2632]]}}, "values": {"formation_energy_eV_per_atom": -0.448, "energy_above_hull_meV_per_atom": 43, "cohesive_energy_eV_per_atom": 4.04, "band_gap_eV": 0.46, "gap_is_direct": false, "least_direct_gap_eV": 0.63, "density_g_per_cm3": 7.28, "volume_Å3_per_atom": 25.12, "magnetic_order": "antiferromagnetic", "kind_of_order_is_decided_in_this_method": true, "net_moment_μB_per_formula_unit": 0.0, "formation_energy_with_spin_orbit_eV_per_atom": -0.437, "band_gap_with_spin_orbit_eV": 0.25, "dimensions_of_bonding": 3, "is_polar": false, "nearest_neighbours_Å": {"Rh–Te": 2.66, "Mn–Te": 2.69}, "neighbours": {"Mn": "4 Te at 2.69 Å [MnTe₄ tetrahedron]", "Rh": "6 Te at 2.66 Å [RhTe₆ octahedron, angles 83 to 97°]", "Te": "3 Rh at 2.66 Å and 1 Mn at 2.69 Å"}, "shortest_distances_of_other_pairs_Å": {"Rh–Rh": 3.96}, "lowest_mixture_of_other_formulas": [{"formula": "RhTe2", "space_group": "C2/m", "share_of_atoms": 0.699, "formation_energy_eV_per_atom": -0.479, "structure_is_by_analogy": true}, {"formula": "MnTe", "space_group": "P4/nmm", "share_of_atoms": 0.196, "formation_energy_eV_per_atom": -0.568, "structure_is_from": "our own calculations"}, {"formula": "Mn6Rh7Te", "space_group": "R-3m", "share_of_atoms": 0.105, "formation_energy_eV_per_atom": -0.425, "structure_is_from": "our own calculations"}], "energy_above_that_mixture_meV_per_atom": 43}, "notes_on_the_results": {"notes": ["Through its 4 Te, Mn shares corners with 12 Rh. Through its 6 Te, Rh shares edges with 6 Rh, and corners with 6 Mn.", "The RhTe₂ in the mixture lies 24 meV per atom below a measured form, which is in space group Pa-3 (COD 4124648).", "The MnTe in the mixture lies 12 meV per atom below its usual form, which is in space group P6_3/mmc (COD 1537607).", "The band gap is indirect, from a point near k = (0.29, 0.29, 0) to a point near k = (1, 0.09, 0.09). The least direct gap lies at a point near k = (1, 0.12, 0). Here k is in the reciprocal axes of the conventional cell."], "on_the_method": {"known_error": "On compounds with a large volume per atom in our tests, it missed measured formation enthalpies by 0.06 eV per atom and volumes by 1.7% on average. Its competing phases and elements may have used any of our builds. Put on one zero, their energies agreed within 0.13 meV per atom in nine of ten, but about one magnetic run in fifty ended in another state."}}, "run_times": {"relaxation_and_ground_state": ["The learned potential PET-OMat, first guess at the structure, which DFT may not use (14 atoms): 9 s on 4 vCPUs (Intel Xeon).", "Our DFT code, r²SCAN+rVV10 single point, 5 runs (14 atoms, spin-polarised): from 13 s (3×3×3 k-mesh) to 31 s (5×5×5 k-mesh) on 4 vCPUs (Intel Xeon), summing to 1.8 min.", "Our DFT code, r²SCAN+rVV10 single point, 4 runs (spin-polarised): from 11 s (14 atoms, 7×7×7 k-mesh) to 36 s (28 atoms, 64 k-points, light settings) on 16 vCPUs (Intel Xeon), summing to 84 s.", "Our DFT code, r²SCAN+rVV10 relaxation, 2 runs (14 atoms, spin-polarised, 5 steps): 14 s (5×5×5 k-mesh) and 20 s (4×4×4 k-mesh) on 16 vCPUs (Intel Xeon).", "Our DFT code, r²SCAN+rVV10 single point with band energies, 5 runs (14 atoms, spin-polarised): from 14 s (4×4×4 k-mesh, bands at 10 k-points) to 48 s (5×5×5 k-mesh, bands at 40 k-points) on 16 vCPUs, summing to 2.4 min.", "Our DFT code, r²SCAN+rVV10+SOC single point with band energies, 2 runs (14 atoms, 4×4×4 k-mesh): 46 s (bands at 10 k-points) and 60 s (with a search for the band edges over many further k-points) on 16 vCPUs (Intel Xeon).", "Together these used 1.8 vCPU-hours."]}}